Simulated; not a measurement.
{"formula": "RbAuS", "space_group": "Cmcm", "property": "large polarons", "method": {"name": "r²SCAN+rVV10, by Fröhlich's model and Feynman's solution of it, from the band masses, the Born charges and the vibrations at Γ, with the response to a field in r²SCAN", "program": "dft", "known_error": "In our tests on six simple semiconductors and halides, the electrons' coupling lay within 20% of the value that follows from measurements in five (listed by Devreese, arXiv:cond-mat/0004497) and was half of it in CuCl (whose measured phonon we took from memory), and holes, edges of d or f bands and compounds of Pb, Bi or Po weren't tested."}, "notes": ["Spin–orbit coupling is left out. Where an edge is made of the levels of Au, other than s levels, it can change that carrier's mass severalfold, and the other values change with the mass.", "Masses are in electron masses, at the polar phonons' energy from each band edge, and α is the Fröhlich coupling. The model leaves out short-range forces, which can trap a carrier whatever its α.", "Here k is in the reciprocal vectors of the cell that is given.", "The remaining notes are on the crystal's structure and ground state.", "The gap in r²SCAN+rVV10 is typically 20 to 30% too narrow, by our tests.", "With spin–orbit coupling a gap in r²SCAN+rVV10 is usually too narrow, so it needn't be nearer the real one than the gap without."], "caution": "The crystal's structure or ground state is in some doubt; see the notes after the results.", "values": {"electron_frohlich_coupling": 2.06, "electron_polaron_binding_meV": 31, "electron_polaron_mass_m_e": 0.67, "hole_frohlich_coupling": 3.05, "hole_polaron_binding_meV": 46, "hole_polaron_mass_m_e": 2.0, "mean_longitudinal_polar_phonon_meV": 14}, "structure": {"cell": {"a": 6.547, "b": 8.117, "c": 6.502}, "sites": [["Rb", "4c", 0, 0.3756, 0.25], ["Au", "4a", 0, 0, 0], ["S", "4c", 0, 0.7962, 0.25]], "relaxed_in": "r²SCAN+rVV10", "starting_structure": "a measured one from the Crystallography Open Database"}, "ground_state": {"method": "r²SCAN+rVV10", "program": "dft", "energy_above_hull_meV_per_atom": 0, "magnetic_order": "none"}, "notes_on_the_results": {"notes": ["ε∞ is 4.34 and ε₀ is 7.42, and 1/ε∞ − 1/ε₀, as a mean over directions, is 0.0940. The longitudinal polar modes that screen most lie between 7 and 42 meV. One mean stands for them only roughly.", "Electrons, at a point near k = (0, 0.11, 0): the conductivity mass is 0.42, and α uses ⟨√m⟩² = 0.46. Summed over the polar modes, α is 2.06, and with a mean phonon of 14 meV the length √(ħ/2mω) is 23.9 Å. The polaron is bound by 30.5 meV, and its mass is 0.67. With the band's anisotropy, the coupling is taken to add to the polaron's mass as α = 2.33 would in a round band. By direction and band, the masses run from about 0.24 to 0.87 or more, so one mass stands for them only roughly.", "Holes, at the zone-boundary point k = (0, 1, 0): the conductivity mass is 0.92, and α uses ⟨√m⟩² = 1.0. Summed over the polar modes, α is 3.05, and with a mean phonon of 15 meV the length √(ħ/2mω) is 15.9 Å. The polaron is bound by 46.2 meV, and its mass is 2.0. With the band's anisotropy, the coupling is taken to add to the polaron's mass as α = 3.60 would in a round band. By direction and band, the masses run from about 0.51 to 2.6 or more, so one mass stands for them only roughly.", "The remaining notes are on the crystal's structure and ground state.", "Learned potentials relaxed some other structures of this formula and put them higher, and DFT didn't calculate them, so one may still be lower."]}, "run_times": {"this_property": ["r²SCAN+rVV10 finite-difference Γ-point phonons with their ground state (6 atoms, 96 k-points): 19 s on 16 vCPUs (AMD EPYC).", "r²SCAN DFPT permittivity and Born charges with their ground state (6 atoms, 96 k-points, further k-points of its own for the field's response): 10 s on 16 vCPUs (AMD EPYC).", "r²SCAN+rVV10 single point with band energies, 2 runs (6 atoms, 60 k-points): 9 s (bands at 56 k-points) and 12 s (bands at 98 k-points) on 4 vCPUs (AMD EPYC).", "Together these used 9.1 vCPU-minutes."]}}